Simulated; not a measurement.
{"property": "hyperfine couplings of a paramagnetic defect, as ESR and ENDOR would see them", "host": "wurtzite AlN", "formula": "AlN", "defect": "Sb on a site of N", "symbol": "Sb_N", "charge": 2, "spin_S": "1", "method": "Every coupling is calculated by DFT, and not measured, in the plane-wave PAW program VASP 6.6.1 (a patched build), with the tensors as in Szász, Hornos, Marsman and Gali (Phys. Rev. B 88, 075202). Each is under its method's name: the screened hybrid HSE06; DD-PBE0, an unscreened hybrid with a share of 1/ε∞ = 0.236 of exact exchange (with ε∞ from r²SCAN in our DFT code); the meta-GGA r²SCAN; or the GGA PBEsol. With less exact exchange a trapped carrier tends to spread further. The cell has 160 sites, on r²SCAN's lattice from our DFT code, with the Γ point alone, a cutoff of 400 eV and the PAW files Al_GW, N and Sb_d_GW. The starting structure and the spin came from an earlier search over sites, shapes and spins, in r²SCAN and HSE06 in our DFT code. HSE06 relaxed it at that spin, aiming at forces under 0.05 eV/Å. Each method was then made self-consistent at that one structure and spin, from HSE06's orbitals. To show the one k-point's error, which is probably smaller in the hybrids, PBEsol was also run on a 2×2×2 Monkhorst–Pack mesh. The contact term includes VASP's perturbative term for the core's polarisation at N, which VASP finds with a GGA's potential in every method. It leaves out the frozen core's polarisation at Al and Sb. No zero-field splitting is given, since this method can't give one for spins on heavier atoms or on separate anions. The calculation is scalar-relativistic, with no spin–orbit coupling, and so has no g shift and no orbital term. It has no vibrations either. Nuclear spins, moments and abundances are from EasySpin's table, after Stone (IAEA INDC(NDS)-0658 and 0650).", "lab_check": "For nuclei other than transition-metal guests' own, the method passed its check against 73 measured couplings of 45 centres: HSE06's median error in a coupling's size was 7%, with 65 within 30%. DD-PBE0's was 7%, r²SCAN's 10% and PBEsol's 19%. HSE06's median error in 16 measured quadrupole couplings' sizes was 8%, and 58 of 71 centres had the point group of their source's model. Signs weren't checked, and many of the measured values were read from abstracts or from others' tables. Another 8 measured centres have no finished calculation.", "known_error": "In tests in HSE06 on a few centres, the largest coupling of the atom with the most spin changed by up to 7% in a cell twice as large (5 centres, in SiC, AlN, Si₃N₄ and HfO₂), by up to 3% with a higher cutoff and finer grids (9 centres), and by under 1% when relaxed further (10). In the first two of those tests, weaker couplings changed by up to 11% and 6%. All of those were at the Γ point. For five more centres in smaller cells of InGaZnO₄, In₂O₃ and ZnO, three of them at a mean-value point, the higher cutoff and finer grids changed none by over 4%. In narrower gaps the spin reaches further, and the errors are larger: for Se⁺ in Si, in PBEsol, 512 sites on a mesh changed the nearest Si's coupling by about 20%, and a weaker one by over a factor of two. Each PAW file was tested on a few small radicals or free ions, against all-electron X2C in PySCF in the same functional, with the coupling's operator by our own code. Each isotope below has VASP's error in a for the worst test with s-like spin, and for the worst with pure p or d spin, whose a comes from polarisation alone, where there was such a test. Those errors are percentages of the all-electron HSE06 value, and a positive one lies on the side away from zero. With p or d spin, much of r²SCAN's and PBEsol's difference from HSE06 in a is this error in the core's treatment, so b and the atoms' spins compare the functionals more fairly. The field gradients weren't tested in that way. Quadrupole couplings of B, Zn, Ga, Ge and In may be somewhat off. Searching 47 defects again, with three times the random moves, found a state that was over 0.1 eV lower at 5 of their 154 stable charges (3%), all in oxides.", "definitions": "Couplings are for H = S·A·I, with the state's whole spin S, and include the sign of the isotope's magnetic moment. The isotropic part a is the contact term. The axial part b is half of the dipolar principal value of largest size, so an axial tensor has a + 2b along its axis and a − b across it. At g = 2, 28.0 MHz splits a line by 1 mT. Vzz is the electric field gradient's principal value of largest size, and η is |Vxx − Vyy|/|Vzz|. In the methods other than HSE06, b and Vzz are from the principal values whose axes lie nearest to HSE06's. An atom's spin is the net spin, in electrons, of all the space that is nearer to it than to any other atom, so a vacancy's is shared among its neighbours. The parts by angular momentum are those within its PAW sphere, which misses much of a diffuse orbital and can take in some of a neighbour's. Places are in Å from the defect's middle. They and the axes are in the Cartesian frame of the primitive cell below. A small v is a vacancy.", "notes": ["Another state, with S = 0, was relaxed too, and in HSE06 lies 0.12 eV above this one.", "The quadrupole coupling of Al may be somewhat too small, through its PAW file."], "structure_in_HSE06": {"in_words": "One Sb lies on a 4-fold site of N, with 4 Al at 2.44 to 2.56 Å and 3 N at 2.99 to 3.04 Å. Of the host's other atoms, these have drawn together: Al–Al from 3.07 to 2.57 Å and N–Al from 3.08 to 2.04 Å.", "atoms_as_element_x_y_z_spin": ["Sb 0.00 0.00 0.00 0.88", "Al 0.00 -2.24 0.96 0.03", "Al 1.92 1.19 1.01 0.10", "Al -1.92 1.19 1.01 0.10", "Al 0.00 -0.02 -2.56 0.06"]}, "spin_on_all_atoms_by_element": {"HSE06": {"Al": 0.35, "N": 0.77, "Sb": 0.88}, "DD-PBE0": {"Al": 0.36, "N": 0.77, "Sb": 0.87}, "r²SCAN": {"Al": 0.34, "N": 0.81, "Sb": 0.85}, "PBEsol": {"Al": 0.37, "N": 0.84, "Sb": 0.79}, "PBEsol on the mesh": {"Al": 0.38, "N": 0.82, "Sb": 0.79}}, "isotopes": {"¹²¹Sb": {"I": "5/2", "γ/2π_MHz/T": 10.255, "Q_barn": -0.543, "natural_abundance_percent": 57.21, "tests_on_radicals": {"with s-like spin": {"all_electron_a_in_HSE06_MHz": 2781, "VASP's_error_percent": {"HSE06": 3, "r²SCAN": -2, "PBEsol": 7}}, "with pure p spin": {"all_electron_a_in_HSE06_MHz": -213, "VASP's_error_percent": {"HSE06": 0, "r²SCAN": 128, "PBEsol": -37}}, "VASP's_error_in_b_in_HSE06_percent": 0}}, "²⁷Al": {"I": "5/2", "γ/2π_MHz/T": 11.103, "Q_barn": 0.1466, "natural_abundance_percent": 100.0, "tests_on_radicals": {"with s-like spin": {"all_electron_a_in_HSE06_MHz": 640, "VASP's_error_percent": {"HSE06": -1, "r²SCAN": -5, "PBEsol": 0}}, "with pure p spin": {"all_electron_a_in_HSE06_MHz": -118, "VASP's_error_percent": {"HSE06": 4, "r²SCAN": 11, "PBEsol": -4}}, "VASP's_error_in_b_in_HSE06_percent": 0}}, "¹⁴N": {"I": "1", "γ/2π_MHz/T": 3.078, "Q_barn": 0.02044, "natural_abundance_percent": 99.632, "tests_on_radicals": {"with s-like spin": {"all_electron_a_in_HSE06_MHz": 127, "VASP's_error_percent": {"HSE06": 2, "r²SCAN": 13, "PBEsol": 5}}, "with pure p spin": {"all_electron_a_in_HSE06_MHz": 26.2, "VASP's_error_percent": {"HSE06": 6, "r²SCAN": 67, "PBEsol": 22}}, "VASP's_error_in_b_in_HSE06_percent": 3}}}, "about_the_shells": "No symmetry was imposed on the runs. The approximate point group has those of the crystal's operations that keep the nearby atoms within 0.07 Å (0.2 Å in a flexible network, if its bonds match), and the main spins and their couplings within 15%, in HSE06 or on a mesh if one was run. Spins and tensors are averaged over it, since the supercell and its k-point often have less symmetry than the defect. Where they split like nuclei by more than that, the group found is too low. A shell is the nuclei of one element that lie about as far from the defect's middle and whose principal values match within about 5% of the largest, by symmetry or by chance. Its values are their mean, and its place, neighbours and axis are those of one of them. Only the defect's own atoms, those with the most spin and the most strongly coupled are given, and none that lies nearly as close to the defect's image in the next cell. The values are for one frozen structure, whose spin can be gathered on fewer atoms than ESR finds. A real centre that hops or tunnels between like distortions shows their average, and one on another of the host's sites may differ.", "approximate_point_group": "Cs", "shells": [{"nucleus": "¹²¹Sb", "count": 1, "role": "the defect's own and the one with the most spin in HSE06", "place_Å": "0.00 0.00 0.00", "neighbours": "4 Al at 2.44 to 2.56 Å", "spin_on_each_atom": {"HSE06": 0.879, "DD-PBE0": 0.874, "r²SCAN": 0.851, "PBEsol": 0.79, "PBEsol on the mesh": 0.792}, "spin_in_its_sphere_in_HSE06": {"s": 0.017, "p": 0.663, "d": 0.006, "f": 0.001}, "isotropic_a_MHz": {"HSE06": 62.8, "DD-PBE0": 54.6}, "axial_b_MHz": {"HSE06": -233, "DD-PBE0": -232, "r²SCAN": -226, "PBEsol": -210, "PBEsol on the mesh": -210}, "principal_values_in_HSE06_MHz": [-403, 304, 287], "axis_of_b_in_HSE06": "0.00 0.99 0.13", "quadrupole_coupling_eQVzz/h_MHz": {"HSE06": 822, "DD-PBE0": 821, "r²SCAN": 787, "PBEsol": 739, "PBEsol on the mesh": 746}, "η_in_HSE06": 0.07}, {"nucleus": "²⁷Al", "count": 1, "place_Å": "0.00 -0.02 -2.56", "from_the_nearest_atom_with_the_most_spin_Å": 2.56, "neighbours": "4 N at 1.87 to 2.04 Å, 1 Sb at 2.56 Å and 3 Al at 2.57 to 2.58 Å", "spin_on_each_atom": {"HSE06": 0.062, "DD-PBE0": 0.062, "r²SCAN": 0.056, "PBEsol": 0.06, "PBEsol on the mesh": 0.06}, "spin_in_its_sphere_in_HSE06": {"s": -0.004, "p": 0.007, "d": 0.015}, "isotropic_a_MHz": {"HSE06": -19.3, "DD-PBE0": -18.9, "r²SCAN": -17.8, "PBEsol": -8.49, "PBEsol on the mesh": -8.54}, "axial_b_MHz": {"HSE06": 2.81, "DD-PBE0": 2.81, "r²SCAN": 2.58, "PBEsol": 2.48, "PBEsol on the mesh": 2.47}, "principal_values_in_HSE06_MHz": [-22.3, -21.8, -13.6], "axis_of_b_in_HSE06": "0.00 -0.04 1.00", "quadrupole_coupling_eQVzz/h_MHz": {"HSE06": 11.1, "DD-PBE0": 11.1, "r²SCAN": 10.4, "PBEsol": 10.2, "PBEsol on the mesh": 10.2}, "η_in_HSE06": 0.17}, {"nucleus": "¹⁴N", "count": 2, "place_Å": "-1.60 0.93 -2.35", "from_the_nearest_atom_with_the_most_spin_Å": 2.99, "neighbours": "4 Al at 1.87 to 1.91 Å", "spin_on_each_atom": {"HSE06": 0.119, "DD-PBE0": 0.119, "r²SCAN": 0.123, "PBEsol": 0.121, "PBEsol on the mesh": 0.12}, "spin_in_its_sphere_in_HSE06": {"s": 0.008, "p": 0.08}, "isotropic_a_MHz": {"HSE06": 9.31, "DD-PBE0": 9.24, "r²SCAN": 10.8, "PBEsol": 7.64, "PBEsol on the mesh": 7.53}, "core's_part_of_a_in_HSE06_MHz": -2.9, "axial_b_MHz": {"HSE06": 3.07, "DD-PBE0": 3.07, "r²SCAN": 3.21, "PBEsol": 2.98, "PBEsol on the mesh": 2.97}, "principal_values_in_HSE06_MHz": [15.4, 6.26, 6.22], "axis_of_b_in_HSE06": "0.55 -0.34 0.76", "quadrupole_coupling_eQVzz/h_MHz": {"HSE06": -0.4, "DD-PBE0": -0.4, "r²SCAN": -0.41, "PBEsol": -0.39, "PBEsol on the mesh": -0.39}, "η_in_HSE06": 0.24}, {"nucleus": "²⁷Al", "count": 2, "place_Å": "1.92 1.19 1.01", "from_the_nearest_atom_with_the_most_spin_Å": 2.48, "neighbours": "3 N at 1.83 to 1.86 Å and 1 Sb at 2.48 Å", "spin_on_each_atom": {"HSE06": 0.1, "DD-PBE0": 0.1, "r²SCAN": 0.094, "PBEsol": 0.092, "PBEsol on the mesh": 0.094}, "spin_in_its_sphere_in_HSE06": {"s": 0.001, "p": 0.023, "d": 0.014}, "isotropic_a_MHz": {"HSE06": 0.76, "DD-PBE0": 1.1, "r²SCAN": 2.22, "PBEsol": 4.25, "PBEsol on the mesh": 5.29}, "axial_b_MHz": {"HSE06": 5.85, "DD-PBE0": 5.86, "r²SCAN": 5.54, "PBEsol": 5.2, "PBEsol on the mesh": 5.33}, "principal_values_in_HSE06_MHz": [12.5, -5.25, -4.93], "axis_of_b_in_HSE06": "0.82 0.44 0.36", "quadrupole_coupling_eQVzz/h_MHz": {"HSE06": 17.2, "DD-PBE0": 17.2, "r²SCAN": 16.0, "PBEsol": 15.7, "PBEsol on the mesh": 15.8}, "η_in_HSE06": 0.22}, {"nucleus": "¹⁴N", "count": 2, "place_Å": "-3.14 0.03 0.24", "from_the_nearest_atom_with_the_most_spin_Å": 3.15, "neighbours": "4 Al at 1.85 to 1.92 Å", "spin_on_each_atom": {"HSE06": 0.097, "DD-PBE0": 0.097, "r²SCAN": 0.1, "PBEsol": 0.1, "PBEsol on the mesh": 0.092}, "spin_in_its_sphere_in_HSE06": {"s": 0.005, "p": 0.068}, "isotropic_a_MHz": {"HSE06": 6.3, "DD-PBE0": 6.24, "r²SCAN": 7.63, "PBEsol": 4.87, "PBEsol on the mesh": 5.62}, "core's_part_of_a_in_HSE06_MHz": -2.5, "axial_b_MHz": {"HSE06": 2.6, "DD-PBE0": 2.61, "r²SCAN": 2.72, "PBEsol": 2.58, "PBEsol on the mesh": 2.28}, "principal_values_in_HSE06_MHz": [11.5, 3.71, 3.69], "axis_of_b_in_HSE06": "1.00 -0.02 -0.01", "quadrupole_coupling_eQVzz/h_MHz": {"HSE06": -0.37, "DD-PBE0": -0.37, "r²SCAN": -0.37, "PBEsol": -0.35, "PBEsol on the mesh": -0.32}, "η_in_HSE06": 0.69}, {"nucleus": "²⁷Al", "count": 1, "place_Å": "0.00 -2.24 0.96", "from_the_nearest_atom_with_the_most_spin_Å": 2.44, "neighbours": "3 N at 1.85 to 1.86 Å and 1 Sb at 2.44 Å", "spin_on_each_atom": {"HSE06": 0.034, "DD-PBE0": 0.035, "r²SCAN": 0.029, "PBEsol": 0.038, "PBEsol on the mesh": 0.036}, "spin_in_its_sphere_in_HSE06": {"s": -0.001, "p": 0.004, "d": 0.005}, "isotropic_a_MHz": {"HSE06": -7.17, "DD-PBE0": -6.87, "r²SCAN": -7.84, "PBEsol": -4.39, "PBEsol on the mesh": -5.14}, "axial_b_MHz": {"HSE06": 1.65, "DD-PBE0": 1.68, "r²SCAN": 1.42, "PBEsol": 1.78, "PBEsol on the mesh": 1.65}, "principal_values_in_HSE06_MHz": [-8.98, -8.66, -3.87], "axis_of_b_in_HSE06": "0.00 0.97 -0.24", "quadrupole_coupling_eQVzz/h_MHz": {"HSE06": 11.5, "DD-PBE0": 11.4, "r²SCAN": 10.5, "PBEsol": 10.6, "PBEsol on the mesh": 10.6}, "η_in_HSE06": 0.35}, {"nucleus": "¹⁴N", "count": 1, "place_Å": "0.00 -1.88 -2.39", "from_the_nearest_atom_with_the_most_spin_Å": 3.04, "neighbours": "4 Al at 1.87 to 1.90 Å", "spin_on_each_atom": {"HSE06": 0.067, "DD-PBE0": 0.067, "r²SCAN": 0.071, "PBEsol": 0.069, "PBEsol on the mesh": 0.07}, "spin_in_its_sphere_in_HSE06": {"s": 0.004, "p": 0.046}, "isotropic_a_MHz": {"HSE06": 4.68, "DD-PBE0": 4.65, "r²SCAN": 5.53, "PBEsol": 3.59, "PBEsol on the mesh": 3.65}, "core's_part_of_a_in_HSE06_MHz": -1.68, "axial_b_MHz": {"HSE06": 1.78, "DD-PBE0": 1.77, "r²SCAN": 1.92, "PBEsol": 1.74, "PBEsol on the mesh": 1.75}, "principal_values_in_HSE06_MHz": [8.23, 2.94, 2.87], "axis_of_b_in_HSE06": "0.00 0.66 0.75", "quadrupole_coupling_eQVzz/h_MHz": {"HSE06": 0.43, "DD-PBE0": 0.44, "r²SCAN": 0.42, "PBEsol": 0.41, "PBEsol on the mesh": 0.4}, "η_in_HSE06": 0.47}, {"nucleus": "²⁷Al", "count": 2, "place_Å": "-1.66 0.97 -4.26", "from_the_nearest_atom_with_the_most_spin_Å": 4.68, "neighbours": "4 N at 1.84 to 1.95 Å and 1 Al at 2.58 Å", "spin_on_each_atom": {"HSE06": 0.01, "DD-PBE0": 0.011, "r²SCAN": 0.011, "PBEsol": 0.012, "PBEsol on the mesh": 0.012}, "spin_in_its_sphere_in_HSE06": {"s": 0.001, "p": 0.005, "d": 0.002}, "isotropic_a_MHz": {"HSE06": 5.61, "DD-PBE0": 5.76, "r²SCAN": 6.64, "PBEsol": 6.83, "PBEsol on the mesh": 7.12}, "axial_b_MHz": {"HSE06": 1.27, "DD-PBE0": 1.28, "r²SCAN": 1.33, "PBEsol": 1.36, "PBEsol on the mesh": 1.37}, "principal_values_in_HSE06_MHz": [8.15, 4.44, 4.24], "axis_of_b_in_HSE06": "-0.08 0.03 1.00", "quadrupole_coupling_eQVzz/h_MHz": {"HSE06": -8.79, "DD-PBE0": -8.79, "r²SCAN": -8.46, "PBEsol": -8.43, "PBEsol on the mesh": -8.45}, "η_in_HSE06": 0.93}], "agreement_between_methods": {"about": "Each is against HSE06. The overlap is 1 − Σ|s − s′|/Σ(|s| + |s′|) over all atoms, and is 1 where their spins are the same. The counts and the mean are over the shells above that have a principal value of 5 MHz or more in HSE06, and the mean is of the changes' sizes, in the principal value whose axis lies nearest to that of HSE06's largest. DD-PBE0 has nearly HSE06's share of exact exchange in this host, so their agreement is little test.", "DD-PBE0": {"overlap_of_the_atoms'_spins": 1.0, "shells_with_the_same_sign_of_a": "8 of 8", "same_strongest_shell": true, "mean_change_in_the_largest_principal_value_percent": 2}, "r²SCAN": {"overlap_of_the_atoms'_spins": 0.97, "shells_with_the_same_sign_of_a": "7 of 8", "same_strongest_shell": true, "mean_change_in_the_largest_principal_value_percent": 13}, "PBEsol": {"overlap_of_the_atoms'_spins": 0.95, "shells_with_the_same_sign_of_a": "8 of 8", "same_strongest_shell": true, "mean_change_in_the_largest_principal_value_percent": 24}}, "host_crystal": {"space_group": "P6_3mc", "primitive_cell_Å": ["3.1071 0.0000 0.0000", "-1.5536 2.6908 0.0000", "0.0000 0.0000 4.9789"], "supercell_matrix": [[-4, 0, 0], [1, -2, 2], [2, 5, 0]], "nearest_image_Å": 12.4}, "run_times": ["a rough start in PBEsol or PBEsol+U, an HSE06 relaxation, and the couplings in HSE06 and then in the three other methods, and in PBEsol on a mesh, in VASP (160 atoms): 2,776 s on 16 vCPUs (AMD EPYC).", "a rough start in PBEsol or PBEsol+U and an HSE06 relaxation of the other state, in VASP (160 atoms): 723 s on 16 vCPUs (Intel Xeon)."]}